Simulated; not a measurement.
{"formula": "VCr2PtN", "space_group": "P4/mmm", "property": "altermagnetism and spin splitting", "method": {"name": "r²SCAN", "program": "The DFT code and BoltzTraP2 26.3.1", "known_error": "Its classing of a given order agreed with a second analysis for all 137 antiferromagnets in our tests, and r²SCAN overstated the largest splitting by 40% in the one metal that we set against photoemission (Yang et al., arXiv:2405.12575)."}, "notes": ["In the calculated order, spins are opposed in all of the Cr–Cr pairs at 2.77 Å and in none at 3.92 Å. The real crystal's pattern can be another.", "The remaining notes are on the crystal's structure and ground state.", "r²SCAN can give a metal moments that are too large, or that the real one lacks, and can choose the wrong order.", "r²SCAN puts the magnetic metals Cr, Fe and Co too low in energy beside many of their compounds, so this crystal's energy above the hull may be too high."], "values": {"is_altermagnet": true, "largest_spin_moment_within_a_sphere_μB": 2.17, "wave_type": "d", "mean_splitting_in_the_top_1_eV_of_filled_states_eV": 0.181, "mean_splitting_in_the_bottom_1_eV_of_empty_states_eV": 0.2, "largest_splitting_in_those_filled_states_eV": 0.865, "largest_spin_polarisation_of_a_current_percent": 17, "is_clearly_below_other_sorts_of_order": null, "best_other_order_less_best_altermagnet_meV_per_magnetic_atom": 68}, "structure": {"cell": {"a": 3.918, "c": 3.924}, "sites": [["V", "1a", 0, 0, 0], ["Cr", "2e", 0, 0.5, 0.5], ["Pt", "1c", 0.5, 0.5, 0], ["N", "1b", 0, 0, 0.5]], "relaxed_in": "r²SCAN", "starting_structure": "a calculated one from the Open Quantum Materials Database"}, "ground_state": {"method": "r²SCAN", "program": "dft", "energy_above_hull_meV_per_atom": 81, "magnetic_order": "antiferromagnetic"}, "notes_on_the_results": {"notes": ["It is an altermagnet, of d-wave type. No translation or inversion takes one spin's atoms to the other's, but a fourfold rotation does. So the two spins' bands are split, with a sign that changes across two surfaces through Γ. Of the orders that were searched, the best that isn't an altermagnet lies 148 meV per Cr higher. An order that alternates from cell to cell is no altermagnet. For each of the 5 distinct ways to double the cell, the one that is most like this order was also run, with no atom moved from this order's own relaxed structure. The lowest of those, which alternates across the (001) planes, lies 68 meV per Cr higher. The energy that is given for the best other order counts the lowest of the doubled cells too.", "The splittings leave out spin–orbit coupling, and are between each band and the same band of the other spin at its k-point. A mean splitting is over a mesh of 1,009 k-points that is skewed to keep off the planes where symmetry allows no splitting. The largest splitting found in the top 1 eV of the filled states is 0.86 eV, between −0.94 and −0.08 eV from the Fermi level, at a point near k = (0.19, 0, 0.31). Bands are paired in order of energy, which understates a splitting where they cross. By BoltzTraP2, at 300 K and with one relaxation time for both spins, a current is polarised by up to 17%, one way along [0 1 0] and the other way along [1 0 0]. Here k is in the reciprocal axes of the conventional cell."]}, "run_times": {"this_property": ["r²SCAN single point with band energies (5 atoms, 1,458 k-points, bands at 504 k-points, spin-polarised): 18 s on 16 vCPUs (Intel Xeon).", "BoltzTraP2, band interpolation and Boltzmann transport for one spin (5 atoms, 6 bands, 539 irreducible k-points): 4 s on 16 vCPUs (AMD EPYC).", "r²SCAN single point, 6 runs (spin-polarised): from 32 s (5 atoms, 864 k-points) to 2.4 min (10 atoms, 432 k-points) on 4 vCPUs (Intel Xeon), summing to 8.1 min.", "Together these used 38 vCPU-minutes."]}}